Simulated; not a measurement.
{"formula": "CsI7Br12", "space_group": "P-1", "property": "electric field gradients and quadrupole couplings", "method": {"name": "r²SCAN+rVV10", "program": "dft", "known_error": "In our tests on 74 crystals, 83 quadrupole couplings of various elements lay typically 10% from the measured ones, and within 25% four times in five, though small ones can be far off."}, "notes": ["The gradients are for atoms at rest. Vzz is the tensor's principal value of largest size. A coupling is the size of eQVzz/h, for the isotope's tabulated quadrupole moment Q (Stone, IAEA, INDC(NDS)-0833, 2021). A site's number counts its element's sites in the structure's order.", "Spin–orbit coupling is left out, which can move the gradients at and beside I. In our tests it moved some heavy elements' by next to nothing, and Bi's in Bi₂Se₃ by over half."], "caution": "Some of these results are doubtful; see the notes after them.", "structure": {"cell": {"a": 9.688, "b": 10.774, "c": 9.18, "alpha": 99.82, "beta": 88.98, "gamma": 118.03}, "sites": [["Cs", "1a", 0, 0, 0], ["I", "1g", 0, 0.5, 0.5], ["I", "2i", 0.0929, 0.3694, 0.8498], ["I", "2i", 0.289, 0.295, 0.3978], ["I", "2i", 0.4188, 0.8354, 0.031], ["Br", "2i", 0.1045, 0.7608, 0.4236], ["Br", "2i", 0.1853, 0.7705, 0.8382], ["Br", "2i", 0.2683, 0.4998, 0.0917], ["Br", "2i", 0.2927, 0.0586, 0.2889], ["Br", "2i", 0.309, 0.5665, 0.5206], ["Br", "2i", 0.3579, 0.1195, 0.7737]], "relaxed_in": "r²SCAN+rVV10", "starting_structure": "a calculated one from the Alexandria database"}, "values": {"sites": {"Cs": {"Vzz_1e21_V_per_m2": -4.46, "asymmetry": 0.83, "isotope": "133Cs", "quadrupole_coupling_size_MHz": 0.37, "highest_NQR_line_MHz": 0.073}, "I1": {"Vzz_1e21_V_per_m2": -148, "asymmetry": 0.08, "isotope": "127I", "quadrupole_coupling_size_MHz": 2457, "highest_NQR_line_MHz": 736}, "I2": {"Vzz_1e21_V_per_m2": 164, "asymmetry": 0.13, "isotope": "127I", "quadrupole_coupling_size_MHz": 2721, "highest_NQR_line_MHz": 814}, "I3": {"Vzz_1e21_V_per_m2": 159, "asymmetry": 0.09, "isotope": "127I", "quadrupole_coupling_size_MHz": 2637, "highest_NQR_line_MHz": 790}, "I4": {"Vzz_1e21_V_per_m2": -123, "asymmetry": 0.86, "isotope": "127I", "quadrupole_coupling_size_MHz": 2046, "highest_NQR_line_MHz": 554}, "Br1": {"Vzz_1e21_V_per_m2": -40.2, "asymmetry": 0.98, "isotope": "79Br", "quadrupole_coupling_size_MHz": 300, "highest_NQR_line_MHz": 173}, "Br2": {"Vzz_1e21_V_per_m2": 43.8, "asymmetry": 0.48, "Vzz_axis": "towards a neighbouring I", "isotope": "79Br", "quadrupole_coupling_size_MHz": 327, "highest_NQR_line_MHz": 170}, "Br3": {"Vzz_1e21_V_per_m2": 59.3, "asymmetry": 0.47, "Vzz_axis": "towards a neighbouring I", "isotope": "79Br", "quadrupole_coupling_size_MHz": 442, "highest_NQR_line_MHz": 229}, "Br4": {"Vzz_1e21_V_per_m2": 64.0, "asymmetry": 0.02, "Vzz_axis": "towards a neighbouring I", "isotope": "79Br", "quadrupole_coupling_size_MHz": 477, "highest_NQR_line_MHz": 239}, "Br5": {"Vzz_1e21_V_per_m2": -41.9, "asymmetry": 0.91, "Vzz_axis": "at 89° to its shortest bond (to I)", "isotope": "79Br", "quadrupole_coupling_size_MHz": 312, "highest_NQR_line_MHz": 176}, "Br6": {"Vzz_1e21_V_per_m2": 44.7, "asymmetry": 0.49, "Vzz_axis": "towards a neighbouring I", "isotope": "79Br", "quadrupole_coupling_size_MHz": 334, "highest_NQR_line_MHz": 173}}}, "ground_state": {"method": "r²SCAN+rVV10", "program": "dft", "energy_above_hull_meV_per_atom": 70, "magnetic_order": "none"}, "notes_on_the_results": {"notes": ["By Löwdin's projections, Br3's p orbital along the axis of Vzz holds 1.37 electrons, and the two across it 1.91 each on average; Br4's p orbital along the axis of Vzz holds 1.37 electrons, and the two across it 1.93 each on average; Br6's p orbital along the axis of Vzz holds 1.48 electrons, and the two across it 1.89 each on average. These counts move charge from anions to cations, so they compare only between sites with like neighbours, and to about 0.03 electron. In our tests such counts followed large changes of a gradient, but not always those of about 10%.", "Where the asymmetry is near 1, Vzz's sign and axis say little.", "The remaining notes are on the crystal's structure and ground state.", "The crystal's relaxation moved far from the starting structure.", "In r²SCAN+rVV10, a gap as narrow as this crystal's is often half the real one, or less."]}, "run_times": {"this_property": ["r²SCAN+rVV10 single point with electric field gradients (20 atoms, 60 k-points): 34 s on 16 vCPUs (Intel Xeon).", "r²SCAN+rVV10 single point (20 atoms, 60 k-points): 39 s on 16 vCPUs (Intel Xeon).", "Together these used 19 vCPU-minutes."]}}